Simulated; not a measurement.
{"film": "amorphous In–Ga–Zn oxide (In:Ga:Zn = 2:1:3)", "defect": "one added H", "method": "Plane-wave PAW DFT in VASP 6.6.1, with the potentials In_d, Ga_d_GW, Zn, O and H, at 450 eV, in a periodic amorphous cell of about 72 metal atoms, made self-consistent at the one k-point (¼, ¼, ¼). Each run begins with a rough one in PBEsol, which in a charged cell gives a BRMIX warning, as it starts from neutral atoms. Every run is a single point at a structure that r²SCAN relaxed in our DFT code, in a cell that a learned potential had quenched. A defect's structure is a minimum from a search about one site. It needn't be the lowest there, nor its charge the stable one. The cell has one defect for about 100 O, and a uniform background cancels any charge. Its O are matched to the perfect film's by the least movement, which also names any vacant site, and a distance from the defect is from the nearest of that site and its H. r²SCAN and LAK are meta-GGAs, and HSE06 is a screened hybrid. A shift is a core electron's binding energy, as XPS sees it, less its element's mean in the perfect cell. An initial-state shift has no hole, and is that of the depth of r²SCAN's 1s level, for the metals too. A shift with the hole comes from the cost in total energy of taking an electron from one atom's O 1s, In 3d, Ga 2p or Zn 2p shell and out of the cell, while the valence electrons relax, without spin, and the atoms and the other core electrons are held. That cost less the 1s level's depth is set against its mean over eight O, or two atoms of that metal, drawn at random from the perfect cell, and the difference is added to the initial-state shift. A defect's cell is aligned with the perfect one on the levels of the half of the atoms that lie furthest from the defect. The atoms described are any hydroxyl's O, the nearest metal to any H on metal and, where electrons are trapped, the nearby metal or pair of metals whose spheres gain most s electrons in r²SCAN. Beside an H, those must also match the metals that hold the electrons in our DFT code. If that leaves no O or no metal, the most changed one is added, which is that within 4 Å whose 1s level the defect moves most, up or down. In, Ga and Zn count as bonded to O within 2.65, 2.35 and 2.5 Å, and to H within 2.45, 2.2 and 2.25, and H to O within 1.3.", "film's_making": "The film is modelled by 7 cubic, periodic and stoichiometric cells of 162 atoms, with no surface and no hydrogen of their own. A learned potential cooled each from a melt, at 10 K/ps from 1,900 to 700 K, at no pressure. 3 more of this film's cells were dropped for beginning to crystallise. r²SCAN relaxed the cells to zero pressure, though a cube keeps a shear stress of about 1 GPa, and aged them: it put a vacancy (neutral, and +2) or a proton at each O, or a hydride beside each metal atom, relaxed, undid that and relaxed again, and kept any form that was over 0.04 eV lower with no O–O or metal–metal bond. A wider search can still find lower ones. A sputtered or ALD film isn't made so, and its structure may differ.", "known_errors": "An initial-state shift can have the wrong sign beside a defect: in our first 450 or so defects, r²SCAN's hole added 0.4 to 1.0 eV at a hydroxyl, and took 0.3 to 1.0 eV from a metal with trapped electrons, 0.2 ± 0.1 from a hydride's metal and 0.1 ± 0.2 from an O beside a vacancy. Beside a charged defect that was alone, with no free carriers, the shifts would be roughly 0.2 eV higher for each positive charge and lower for each negative one, which can be 100% of them, and that isn't added. The few drawn atoms leave the zero of the shifts with a hole unsure by about 0.04 eV, or 8% of a shift of 0.5 eV. In five defects' cells, a cutoff of 600 eV or four k-points moved r²SCAN's shifts by at most 0.01 eV, or 2% of their mean size. Between gases, such shifts were within about 5% of those of PySCF with all electrons, though each metal had only two or three gases. No larger cell was tried, and no second code has repeated a film.", "lab_check": "Against hydroxyls' measured O 1s shifts in eight crystalline hydroxides and oxyhydroxides, r²SCAN's were 14% (0.16 eV) off on average, mostly too small, which passes our bar of 25%. LAK's and HSE06's were 12% off. In amorphous InGaZnO₄, ZnGa₂O₄ and ZnAl₂O₄, seven separations of O 1s from a metal's line, less the same in that metal's own oxide, were 92% (0.23 eV) off in r²SCAN, which misses that bar, though the sources themselves scatter by 0.1 to 0.3 eV. The shifts of metal–metal bonds in GaSe and InSe had the right sign and were 33% too small, but are too few for a test. No shift at a vacancy or a hydride was checked.", "series": "XPS shifts: added H atoms in amorphous In–Ga–Zn oxide (In:Ga:Zn = 2:1:3)", "cell": {"name": "cell 2, site 161", "atoms_with_no_defect": "In24 Ga12 Zn36 O90", "side_Å": 12.63, "film's_density_g/cm³": 6.06}, "charge": "−1", "hydrogen_is": "H on metal", "atoms_within_4_Å_of_the_defect_or_described_below,_by_their_numbers_in_this_cell,_xyz_in_Å": "H 162: 0.00 0.00 0.00; Ga 25: -0.46 1.61 0.17; Zn 50: 1.37 0.14 -1.44; Zn 59: -1.52 -0.38 -1.81; O 129: 1.45 1.91 -0.44; O 142: -2.21 -1.14 -0.07; O 123: -1.60 1.49 -1.34; O 137: 0.13 -1.19 -2.40; O 117: -0.14 1.80 2.02; Zn 45: 1.74 -2.02 0.98; O 92: 2.45 -1.39 -0.74; O 125: 1.17 -1.08 2.47; Zn 51: 0.97 -2.68 -1.55; O 109: 0.35 -3.28 0.29; Ga 34: -3.34 0.10 0.62; In 17: 1.62 0.93 2.86; O 161: -2.81 1.74 1.22; In 6: -1.79 -3.12 0.10; O 86: -0.59 3.62 0.16; O 96: 1.91 1.08 -3.09; Zn 40: -0.35 -1.14 3.60; Zn 41: 3.29 1.96 0.23; Zn 43: 0.86 3.59 -1.17; O 104: -2.04 -0.33 3.39", "about_this_form": ["A wider search in r²SCAN has since found a lower form at this site and charge.", "This form came from a search for H on metal, which usually isn't the lowest at this charge: in r²SCAN a hydroxyl beside a metal–metal bond is often lower."], "atoms": [{"line": "O 1s of atom 117", "is": "the most changed O within 4 Å", "neighbours_(and_how_many_O_each_metal_has)": "Ga at 1.89 Å (4 O), In at 2.14 Å (5 O), In at 2.24 Å (5 O), In at 2.32 Å (5 O)", "from_the_defect_Å": 2.71, "in_the_perfect_film": "Ga at 1.82 Å (5 O), In at 2.09 Å (5 O), In at 2.17 Å (5 O)", "moved_from_there_Å": 0.46, "initial-state_shift_in_r²SCAN_eV": -0.19, "of_which_the_change_from_the_perfect_film_eV": 0.43, "shift_with_the_hole_eV": {"r²SCAN": -0.23, "LAK": -0.22, "HSE06": -0.21}}, {"line": "Ga 2p of atom 25", "is": "the nearest metal to an H on metal", "neighbours": "O at 1.89, 1.90, 2.02 and 2.02 Å; H at 1.68 Å; nearest metal Zn at 2.72 Å", "from_the_defect_Å": 1.68, "in_the_perfect_film": "O at 1.82, 1.86, 1.91, 2.06 and 2.15 Å; nearest metal Zn at 2.66 Å", "moved_from_there_Å": 0.44, "initial-state_shift_in_r²SCAN_eV": -0.23, "of_which_the_change_from_the_perfect_film_eV": -0.14, "shift_with_the_hole_eV": {"r²SCAN": -0.42, "LAK": -0.41, "HSE06": -0.45}}], "other_atoms_within_4_Å": {"columns": "the atom (and its neighbours), its distance from the defect in Å, its initial-state shift in r²SCAN, and the change in that from the perfect film, in eV", "rows": ["Zn 50 (4 O and 1 H, was 4 O) 1.99 -0.22 -0.07", "Zn 59 (4 O) 2.40 -0.39 -0.20", "O 129 (GaZn3) 2.43 -0.34 -0.41", "O 142 (InGaZn) 2.49 -0.09 -0.28", "O 123 (InGaZn) 2.57 -0.61 -0.36", "O 137 (Zn4) 2.68 -0.23 -0.21", "Zn 45 (4 O) 2.84 -0.09 0.01", "O 92 (InZn3) 2.91 -0.13 -0.07", "O 125 (InZn2) 2.94 -0.75 0.09", "Zn 51 (4 O) 3.24 0.14 -0.05", "O 109 (In2Zn2) 3.31 0.31 -0.05", "Ga 34 (4 O) 3.40 0.00 -0.15", "In 17 (5 O) 3.41 -0.48 0.13", "O 161 (InGaZn, was InGa2Zn) 3.52 0.02 -0.26", "In 6 (4 O) 3.60 0.27 -0.12", "O 86 (In2GaZn) 3.67 -0.10 -0.35", "O 96 (InGaZn) 3.79 -0.31 0.00", "Zn 40 (4 O) 3.79 -0.12 -0.02", "Zn 41 (4 O) 3.83 -0.22 -0.21", "Zn 43 (4 O) 3.87 -0.29 -0.36", "O 104 (InZn2) 3.97 0.07 0.16"]}, "initial-state_shifts_in_r²SCAN_of_the_cell's_90_O": {"mean_change_from_the_perfect_film_of_the_12_within_4_Å_eV": -0.11, "greatest_eV": {"here": 0.78, "at_the_same_sites_in_the_perfect_film": 0.79}, "number_over_+0.8_eV": {"here": 0, "at_the_same_sites_in_the_perfect_film": 0}}, "rough_addition_to_the_shifts_beside_the_defect_if_it_were_alone,_with_no_background_or_free_carriers,_as_a_point_charge_in_the_film's_calculated_static_permittivity_eV": -0.18, "mean_seconds_for_one_hole_on_16_vCPUs,_with_the_last_two_starting_from_r²SCAN's_orbitals": {"the start in PBEsol": 242, "r²SCAN": 438, "LAK": 568, "HSE06": 2621}, "run_times": ["r²SCAN ground state, with core levels and field gradients, in VASP, 2 runs (162 to 163 atoms): 436 to 1,687 s each on 16 vCPUs (AMD EPYC, Intel Xeon).", "single points with a core hole in r²SCAN, then LAK, then HSE06, in VASP, 2 runs (163 atoms): 3,705 to 4,036 s each on 16 vCPUs (AMD EPYC).", "LAK ground state, with core levels and field gradients, in VASP (163 atoms): 691 s on 16 vCPUs (Intel Xeon).", "HSE06 ground state, with core levels and field gradients, in VASP (163 atoms): 2,319 s on 16 vCPUs (Intel Xeon)."]}